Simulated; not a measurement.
{"formula": "Li2Ta2O3F6", "space_group": "P3_121", "property": "electric field gradients and quadrupole couplings", "method": {"name": "r²SCAN", "program": "dft", "known_error": "In our tests on 74 crystals, 83 quadrupole couplings of various elements lay typically 10% from the measured ones, and within 25% four times in five, though small ones can be far off."}, "notes": ["The gradients are for atoms at rest. Vzz is the tensor's principal value of largest size. A coupling is the size of eQVzz/h, for the isotope's tabulated quadrupole moment Q (Stone, IAEA, INDC(NDS)-0833, 2021). A site's number counts its element's sites in the structure's order.", "Spin–orbit coupling is left out, which can move the gradients at and beside Ta. In our tests it moved some heavy elements' by next to nothing, and Bi's in Bi₂Se₃ by over half.", "The remaining notes are on the crystal's structure and ground state.", "In a wide-gap oxide of Ti, V, Nb, Ta, Mo or W, the gap in r²SCAN is typically 0 to 15% below the measured edge of absorption, by our tests.", "With spin–orbit coupling a gap in r²SCAN is usually too narrow, so it needn't be nearer the real one than the gap without."], "caution": "Some of these results are doubtful; see the notes after them.", "structure": {"cell": {"a": 5.61, "c": 20.904}, "sites": [["Li", "6c", 0.0057, 0.4541, 0.5238], ["Ta", "6c", 0.1168, 0.332, 0.3796], ["O", "3a", 0.9133, 0, "1/3"], ["O", "6c", 0.0728, 0.5745, 0.9921], ["F", "6c", 0.1234, 0.8338, 0.2362], ["F", "6c", 0.1682, 0.3574, 0.8833], ["F", "6c", 0.2872, 0.6371, 0.4436]], "relaxed_in": "r²SCAN", "starting_structure": "a calculated one from the Materials Project"}, "values": {"sites": {"Li": {"Vzz_1e21_V_per_m2": -0.059, "asymmetry": 0.92, "Vzz_axis": "at 82° to its shortest bond (to F)", "isotope": "7Li", "quadrupole_coupling_size_MHz": 0.057, "highest_NQR_line_MHz": 0.033}, "Ta": {"Vzz_1e21_V_per_m2": -4.26, "asymmetry": 0.48, "isotope": "181Ta", "quadrupole_coupling_size_MHz": 327, "highest_NQR_line_MHz": 68.4}, "O1": {"Vzz_1e21_V_per_m2": 2.01, "asymmetry": 0.05, "isotope": "17O", "quadrupole_coupling_size_MHz": 1.24, "highest_NQR_line_MHz": 0.372}, "O2": {"Vzz_1e21_V_per_m2": 1.69, "asymmetry": 0.24, "isotope": "17O", "quadrupole_coupling_size_MHz": 1.05, "highest_NQR_line_MHz": 0.311}, "F1": {"Vzz_1e21_V_per_m2": 6.16, "asymmetry": 0.04}, "F2": {"Vzz_1e21_V_per_m2": 5.7, "asymmetry": 0.33}, "F3": {"Vzz_1e21_V_per_m2": 5.77, "asymmetry": 0.25}}}, "ground_state": {"method": "r²SCAN", "program": "dft", "energy_above_hull_meV_per_atom": 0, "magnetic_order": "none"}, "notes_on_the_results": {"notes": ["Where the asymmetry is near 1, Vzz's sign and axis say little.", "The remaining notes are on the crystal's structure and ground state.", "The ground state's band edges weren't searched for again with spin–orbit coupling, so its gap with that may be too wide."]}, "run_times": {"this_property": ["r²SCAN single point with electric field gradients (39 atoms, 98 k-points): 18 s on 16 vCPUs (AMD EPYC)."]}}